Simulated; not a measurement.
{"formula": "CrCl2", "space_group": "Pnnm", "property": "relaxed structure and ground state", "method": {"name": "SCAN", "program": "VASP 6.6.1", "in_general": "The crystal is relaxed with density functional theory in VASP, a plane-wave PAW code, using SCAN, a meta-GGA functional, with spin. DFT starts from a learned potential's guess (PET-MAD or PET-OMat) where that lies near the starting structure, and from the starting structure too where the guess goes far. A few collinear magnetic orders are tried wherever a moment survives, and the relaxation keeps the starting symmetry unless such an order lowers it. All this is at 0 K, for perfectly ordered crystals, without zero-point energy, spin–orbit coupling, a Hubbard U or long-range dispersion forces. VASP gives the energies, forces and stresses, and our own optimiser moves the atoms and the cell, with the stress corrected for the finite cutoff."}, "structure": {"cell": {"a": 5.995, "b": 6.662, "c": 3.445}, "sites": [["Cr", "2a", 0, 0, 0], ["Cl", "4g", 0.2752, 0.3603, 0]], "relaxed_in": "SCAN", "starting_structure": "a measured one from the Crystallography Open Database", "before_relaxation": {"space_group": "Pnnm", "cell": {"a": 5.957, "b": 6.621, "c": 3.48}, "sites": [["Cr", "2a", 0, 0, 0], ["Cl", "4g", 0.27, 0.359, 0]]}}, "values": {"volume_Å3_per_atom": 22.93, "density_g_per_cm3": 2.97, "formation_energy_eV_per_atom": -1.393, "band_gap_eV": 1.7, "least_direct_gap_eV": 1.78, "magnetic_order": "antiferromagnetic", "net_spin_moment_μB_per_formula_unit": 0.0, "largest_atomic_spin_moment_μB": 3.38}, "measured": ["Measured at an unlisted temperature: a = 5.957 Å, b = 6.621 Å and c = 3.480 Å (Tracy et al., Acta Crystallographica 14, 927, 1961; COD 2310476). The relaxed volume is 0.2% larger. In the measured cell, the relaxed fractional coordinates put every atom within 0.04 Å of its measured place."], "notes_on_the_results": {"notes": ["Relaxed CrCl₂: space group Pnnm, 6 atoms in the primitive cell, 22.93 Å³ per atom, 2.97 g/cm³", "Neighbours: Cr has 6 Cl (4 at 2.38 and 2 at 2.91 Å) [CrCl₆ octahedron, uneven bonds]. Cl has 3 Cr (2 at 2.38 and 1 at 2.91 Å, the nearest two 93° apart). The shortest Cr–Cr distance is 3.45 Å.", "Formation energy: −1.393 eV per atom, from antiferromagnetic bcc Cr (space group Im-3m) and Cl₂ molecules.", "Magnetism: antiferromagnetic, with no net moment. Spins are opposed in all of the Cr–Cr pairs at 3.45 Å and in half at 4.80 Å. The spins form alternating (101) layers, 3.0 Å apart. The moments within atomic spheres, whose radii are about 0.4 of each atom's shortest bond and so grow with it, are Cr ±3.38 μB.", "This is the lowest state found from 12 collinear starts. On the structure relaxed from parallel spins, rougher runs with fewer k-points give the states these energies in meV per Cr, by the share of Cr–Cr pairs that are opposed: all at 3.48 Å, none at 6.01 Å and none at 6.65 Å, −12.0; all at 3.48 Å, half at 6.01 Å and all at 6.65 Å, −11.9; all at 3.48 Å, all at 6.01 Å and all at 6.65 Å, −11.7; this order (all at 3.48 Å, all at 6.01 Å and none at 6.65 Å), −11.6; parallel, 0. With each relaxed and with the full k-points, this state lies 11.9 meV per Cr below parallel spins. The order that is lowest in the list ends 0.1 meV per Cr above this one. The list leaves out further states, from −11.5 up.", "This order strains the crystal by up to 0.8% and shifts atoms by up to 0.02 Å, which is averaged out in the structure above.", "Band gap (SCAN): 1.70 eV, indirect. The least direct gap is 1.78 eV. That is in the zone of the magnetic cell, which is twice as large as the crystal's primitive cell and folds its bands."]}, "run_times": {"this_calculation": ["VASP, SCAN single point, 14 runs (spin-polarised, light settings): from 2.3 min (6 atoms, 32 k-points) to 8.9 min (12 atoms, 16 k-points) on 4 vCPUs (AMD EPYC), summing to 76 min.", "VASP, SCAN single point, 3 runs (24 atoms, spin-polarised, light settings): from 5.1 min (10 k-points) to 7.3 min (12 k-points) on 16 vCPUs, summing to 20 min.", "The learned potential PET-OMat, finite-difference Hessian to precondition DFT's relaxation, 6 runs: from 9 s to 12 s (both of those: 12 atoms) on 4 vCPUs (AMD EPYC), summing to 65 s.", "VASP, SCAN relaxation, 6 runs (spin-polarised): from 7.8 min (6 atoms, 144 k-points, 3 steps) to 21 min (12 atoms, 16 k-points, 6 steps) on 16 vCPUs, summing to 79 min.", "VASP, SCAN single point with band energies (12 atoms, 72 k-points, bands at 139 k-points, spin-polarised): 38 min on 16 vCPUs (AMD EPYC).", "Together these used 42 vCPU-hours."]}}